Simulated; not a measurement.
{"defect": "a regular Zn atom, as a place where a carrier may trap itself", "place": "4.4 Å into the amorphous InGaZn₄O₇ from interface 2, amorphous InGaZn₄O₇ over amorphous HfO₂", "stack": "amorphous HfO₂ on amorphous InGaZn₄O₇", "series": ["regular sites of one stack as traps, in a stack of amorphous HfO₂ on amorphous InGaZn₄O₇"], "model": "The clean cell has 263 atoms and is 11.0 × 11.0 Å in the plane. It repeats 14 Å of amorphous InGaZn₄O₇ and 12 Å of amorphous HfO₂, with no vacuum. The periodic stack has 14 Å of amorphous InGaZn₄O₇ and 12 Å of amorphous HfO₂, with two abrupt interfaces and no hydrogen. Both glasses were melted and quenched together, with walls to keep their cations from mixing, on the learned potential NEP89, and then annealed on the learned potential PET-MAD, while a restraint kept the layers from polarising along the normal. This one was chosen from 10 that r²SCAN relaxed, by their energies, gaps, built-in fields and odd coordinations. r²SCAN aged it by keeping whichever of 560 local disturbances lowered it, and relaxed its atoms and its period at a fixed area. It is one model of many possible local structures.", "method": "Plane-wave PAW DFT in our DFT code, with waves that fade out about a cutoff of 510 eV and end at 561, the one k-point (¼, ¼, ¼) and 0.01 eV of Gaussian smearing. The meta-GGA r²SCAN and the screened hybrid HSE06 each relaxed all the atoms, at a fixed lattice. The learned potential PET-MAD, which knows no charge, relaxed 38 starts near this site and proposed 8 forms. Rough neutral single points, and then the relaxed states' orbitals, suggested which charges could be stable with the Fermi level between about -0.2 and 2.7 eV on HSE06's scale below. No charge past ±4 was tried, nor past ±2 in a cell that differs from the clean one only by an O atom or an added H. r²SCAN relaxed the likeliest forms, and some that were built by rule, with the charge 0 or −1. In each charge that it held, it also relaxed any new form among the lowest two that another learned potential found from those forms and 32 or more distortions. That search had two rounds, whose starts and forms are counted together, repeats included. The second had more and other distortions, and handed up to twice as many forms to r²SCAN. HSE06 relaxed the lowest of them and further starts, with the charge 0 or −1. Each charge's lowest state was then solved again, in every functional, with a free spin and a search for lower electronic states. A charge counts only if it stays at the defect. Its periodic images are removed by this study's own solution of Komsa and Pasquarello's model, with a Gaussian charge and a fitted dipole between layers of calculated permittivity, lined up at the far atoms. As a check, HSE06 relaxed each state again in a cell of twice the area, without that search. A layer's band edges are calculated apart, in the same functional on a k-mesh, and lined up by the potential at its inner atoms. They are the bulk material's, and lack a thin layer's confinement, though a monolayer's are those of the lone sheet. A crystal's have r²SCAN's shift from spin–orbit coupling, which nothing else has, and a glass's lie in the tails of its bands. No energy has vibrations or temperature.", "known_errors": "Against 10 measured levels of dangling bonds at Si and SiC under SiO₂, HSE06 was 0.58 eV off on average (28% of the gap). That failed our check, as it did no better between like cases than predicting no change. On Si its +1/0 levels were on average 0.31 eV too low (28%), and its 0/−1 levels 0.13 eV too high (12%). On SiC those of a C adatom over a second-layer C, which may not be the measured centre, were 2.01 eV too high (62%). Against 46 measured levels of main-group defects in bulk crystals, placed in the middle of such stacks' channels, HSE06 gave a value for 43, and was 0.13 eV off on average (7% of the gap). That missed our marks, but beat predicting no change between like cases. Against 24 measured levels of transition metals placed likewise, HSE06 was 0.18 eV off on average (13% of the gap). That passed our check. Against 9 measured levels in insulators, which are less surely assigned, HSE06 gave a value for 7, and was 0.54 eV off on average (8% of the insulator's calculated gap), mostly too low. That missed our marks, but beat predicting no change between like cases. Against 36 measured valence offsets at insulators, HSE06 was 0.73 eV off on average (36% of their size), mostly too low. That missed our marks, but beat predicting no change between like cases. HSE06's isotropic hyperfine couplings were a median of 22% from 9 measured ones. That missed our marks, but beat predicting no change between like cases. A 4×4 k-mesh moved r²SCAN's formation energies of seven defects by up to 0.03 eV (about 1%) in a stack on Si that is 12 Å wide, and a Si vacancy's by 0.18 eV (about 5%) in one of 11 Å. The search for forms had one round unless the method says two, and it can miss a lower one, above all in a glass. After one round, a harder search put some charge over 0.1 eV lower in r²SCAN in 18 of 70 random defects, by 0.55 eV on average (19% of those formation energies) and up to 1.3. After two, a third round did so in 8 of 50 others, by 0.47 eV on average (23% of those formation energies) and up to 1.0. A state with fewer than two unpaired electrons had our DFT code's light search for lower electronic states, and its standard one lowered none of 180 such states. In 139 defects, VASP's r²SCAN levels on the same structures differed by 0.02 eV on average (0.8% of the first layer's HSE06 gap).", "notes": ["The clean stack has this site as it stands, so the formation energies are only those of charging or reshaping it.", "None of the other charges that were tried gave HSE06 a deep level in that range. This cell can't show a shallow level."], "conventions": "Edges, levels and orbitals count from each functional's own valence edge of amorphous InGaZn₄O₇, where that layer comes nearest to the defect. A formation energy has the Fermi level there. Atoms keep their numbers in the clean stack. The near atoms' places count from the defect's centre, with z across the layers. Each is at its periodic image nearest that, so a bond may cross the cell's edge. An IAO charge is an atom's charge in our DFT code's intrinsic atomic orbitals.", "the_site_in_the_clean_stack_in_HSE06": {"atoms": [{"atom": "Zn60", "bonds_angstrom": ["O 1.933", "O 1.936", "O 2.166", "O 2.172"], "bond_angles_degrees": [83.8, 89.5, 100.2, 107.0, 108.2, 144.3], "iao_charge": 1.48}]}, "band_edges_eV": {"HSE06": {"amorphous InGaZn₄O₇": {"valence": 0.0, "conduction": 2.47}, "amorphous HfO₂": {"valence": -0.03, "conduction": 5.52}}, "HISS": {"amorphous InGaZn₄O₇": {"valence": 0.0, "conduction": 3.4}, "amorphous HfO₂": {"valence": -0.05, "conduction": 6.31}}, "TASK": {"amorphous InGaZn₄O₇": {"valence": 0.0, "conduction": 2.25}, "amorphous HfO₂": {"valence": -0.2, "conduction": 5.11}}, "r²SCAN": {"amorphous InGaZn₄O₇": {"valence": 0.0, "conduction": 1.32}, "amorphous HfO₂": {"valence": -0.13, "conduction": 4.31}}}, "lowest held charges as the Fermi level rises through the gap of amorphous InGaZn₄O₇": {"HSE06": ["0"], "HISS": ["0"], "TASK": ["0"], "r²SCAN": ["0"]}, "charge_states": [{"charge": "0", "formation_energy_eV": {"HSE06": 0.0, "HISS": 0.01, "r²SCAN": 0.0}, "in_HSE06": {"net_spin_moment_mu_B": 0, "atoms": [{"atom": "Zn60", "bonds_angstrom": {"O252": 1.932, "O208": 1.936, "O223": 2.166, "O222": 2.169}, "bond_angles_degrees": [83.8, 89.5, 100.3, 106.9, 108.2, 144.3], "iao_charge": 1.48, "iao_charge_in_the_clean_stack": 1.48}], "largest_move_of_a_host_atom_angstrom": {"within 5 Å": 0.03, "beyond": 0.04}, "included_correction_for_periodic_images_eV": 0.0, "near_atoms_angstrom": {"Zn60": [0.0, 0.0, 0.0], "O252": [-1.16, 1.3, -0.84], "O208": [0.07, -1.46, 1.27], "O223": [0.22, -1.42, -1.62], "O222": [2.05, 0.51, -0.48], "O74": [0.7, 1.78, 1.72], "Zn65": [1.93, 2.28, 0.32], "Zn41": [1.96, -0.74, -2.22], "In13": [0.83, -2.96, -0.28], "Ga5": [3.19, -0.71, 0.38], "Zn51": [-2.67, 0.51, -1.92], "In18": [-0.22, 1.85, -2.84], "Zn25": [-1.69, -2.5, 1.68], "Zn52": [-2.43, 2.57, -0.01], "O110": [-3.16, -1.25, 1.3], "O102": [2.86, -0.72, 2.18], "Zn49": [1.97, 0.91, 2.96]}}, "change of HSE06's formation energy in a cell of twice the area, eV": 0.0}], "charges_tried_and_not_held": {"HSE06": {"−1": "an electron lay in the stack's own empty states, wholly or in part"}, "r²SCAN": {"−1": "an electron lay in the stack's own empty states, wholly or in part"}}, "run_times": ["r²SCAN relaxation in our DFT code, 5 runs (263 atoms): 108 to 641 s each on 16 vCPUs (AMD EPYC, Intel Xeon).", "search of the defect's forms with the learned potential PET-MAD, 2 runs (263 atoms): 147 to 204 s each on 16 vCPUs (Intel Xeon).", "r²SCAN single point with a search for lower states in our DFT code, 2 runs (263 atoms): 173 to 211 s each on 32 vCPUs (AMD EPYC).", "r²SCAN rough single points on the proposed forms in our DFT code (263 atoms): 302 s on 16 vCPUs (AMD EPYC).", "relaxations with a learned potential, and not DFT, 2 runs (263 atoms): 7 to 14 s each on one shared H100.", "HSE06 relaxation in our DFT code, 2 runs (263 to 526 atoms): 42 to 44 s each on one H200.", "HSE06 single point with a search for lower states in our DFT code (263 atoms): 1,211 s on 32 vCPUs (AMD EPYC).", "HSE06 relaxation in our DFT code, 3 runs (263 to 526 atoms): 22 to 68 s each on one H100.", "HSE06 single point with a search for lower states in our DFT code (263 atoms): 64 s on one H100.", "HISS single point with a search for lower states in our DFT code (263 atoms): 106 s on one H100.", "HISS single point with a search for lower states in our DFT code (263 atoms): 1,617 s on 32 vCPUs (AMD EPYC).", "TASK single point with a search for lower states in our DFT code (263 atoms): 19 s on one H100.", "TASK single point with a search for lower states in our DFT code (263 atoms): 174 s on 32 vCPUs (AMD EPYC)."]}